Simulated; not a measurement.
{"material": "amorphous Zn₇₁In₂₉ oxide", "family": "amorphous oxide semiconductors", "design": {"base": "Zn", "second": "In", "second_percent": 29, "third": null, "third_percent": 0, "fourth": null, "fourth_percent": 0}, "nominal_atomic_percent": {"In": 13.52, "O": 53.38, "Zn": 33.1}, "method": "The learned potential PET-MAD-S 1.6 cooled 6 melts of about 103 atoms (starting temperature 2900 to 3400 K) at 63 to 76 K/ps, with its pressure corrected to DFT's, to 45% of their starting temperature, and then to 300 K in a few ps. r²SCAN+rVV10 then relaxed each glass's atoms and volume at 0 K. Springs kept the hot anions from pairing. So fast a quench leaves more disorder than a real glass has, and the composition may really crystallise or unmix. VASP then calculated the cells in r²SCAN+rVV10 at one k-point, without spin. A learned potential proposes how the ions follow a strain or a field, and directions in which it slides are pinned. That can leave one cell's modulus a fifth too high. The moduli are Voigt's averages, an upper bound. Neighbours are counted within 1.32 times the cation's usual distance to its three nearest anions, and their means are over the cations. The mean bond length averages each kind of bond's median. The formation energy is from the elements' crystals and molecules, with no correction. The electrons' responses are plain r²SCAN's. The spectrum is of independent electrons on a finer mesh, with the empty bands raised by HSE06's shift. Tauc's line is fitted where α is 30,000 to 200,000 per cm, and no gap is given where it ends well below the cells' lowest transitions. The index is at 633 nm, from ε∞ in a finite field, with that spectrum's dispersion.", "check_against_measurements": {"summary": "Against measurements on dense films and bulk glasses of oxides and oxynitrides, this method's mean error, and its root-mean-square error in a change, were: density 1% low and 5% (45 cases); Young's modulus 18% low and 21% (29 cases); index 1% high and 3% (34 cases); dielectric constant κ 3% low and 37% (76 cases); Tauc gap 13% low and 23% (31 cases, and 1 with no value). Over amorphous materials of all sorts, they were 1% high and 2% for 50 bond lengths, and 1% high and 13% for 53 coordination numbers. No formation energy or thermal conductivity was compared.", "properties": {"density": {"bar": "met", "least_change_taken_as_resolved": "12%"}, "Young's modulus": {"bar": "missed, with an error in a change of 21% (23% among films), against a bar of 11% and 64% for predicting no change", "least_change_taken_as_resolved": "26%"}, "refractive index": {"bar": "missed, with an error in a change of 4.1% among films, against a bar of 3.5% and 19% for predicting no change", "least_change_taken_as_resolved": "7%"}, "dielectric constant κ": {"bar": "missed, with an error in a change of 37% (45% among films), against a bar of 15% and 90% for predicting no change", "least_change_taken_as_resolved": "57%"}, "mean bond length": {"bar": "missed, with an error in a change of 2.7% among films, against a bar of 2% and 22% for predicting no change", "least_change_taken_as_resolved": "4%"}, "mean coordination number": {"bar": "missed, with an error in a change of 13% (15% among films), against a bar of 10% and 69% for predicting no change", "least_change_taken_as_resolved": "17%"}}}, "density_g_per_cm3": {"mean": 6.103, "standard_error": 0.034, "cells": 6}, "youngs_modulus_gpa": {"mean": 101.159, "standard_error": 1.876, "cells": 6}, "static_dielectric_constant": {"mean": 13.27, "standard_error": 0.479, "cells": 4}, "mean_coordination": {"mean": 4.531, "standard_error": 0.034, "cells": 6}, "mean_bond_length_angstrom": {"mean": 2.046, "standard_error": 0.003, "cells": 6}, "formation_energy_ev_per_atom": {"mean": -1.609, "standard_error": 0.005, "cells": 6}, "neighbours": {"In": {"O": {"number": 5.464, "median_distance_angstrom": 2.161}}, "O": {"In": {"number": 1.391, "median_distance_angstrom": 2.161}, "Zn": {"number": 2.564, "median_distance_angstrom": 1.984}}, "Zn": {"O": {"number": 4.147, "median_distance_angstrom": 1.984}}}, "run_times": ["melt and quench on the learned potential PET-MAD-S 1.6, 6 runs (103 atoms): 2,245 to 2,975 s each on 16 vCPUs (AMD EPYC, Intel Xeon).", "r²SCAN+rVV10 relaxation in VASP, 6 runs (103 atoms): 761 to 2,660 s each on 16 vCPUs (AMD EPYC, Intel Xeon).", "r²SCAN response to a field in VASP, 4 runs (103 atoms): 1,825 to 3,846 s each on 16 vCPUs (AMD EPYC, Intel Xeon).", "r²SCAN+rVV10 force constants in VASP, 4 runs (103 atoms): 1,741 to 3,863 s each on 16 vCPUs (AMD EPYC, Intel Xeon).", "r²SCAN+rVV10 elastic constants in VASP, 6 runs (103 atoms): 1,940 to 18,004 s each on 16 vCPUs (AMD EPYC).", "HSE06 levels in VASP, 4 runs (103 atoms): 259 to 407 s each on 16 vCPUs (AMD EPYC, Intel Xeon).", "r²SCAN optical spectrum in VASP, 4 runs (103 atoms): 1,417 to 1,812 s each on 16 vCPUs (AMD EPYC, Intel Xeon).", "r²SCAN response to a field in VASP (again, by damped steps, as the Born charges had missed their sum rule), 2 runs (103 atoms): 3,273 to 3,525 s each on 16 vCPUs (AMD EPYC, Intel Xeon)."]}